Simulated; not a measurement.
{"title": "an adsorbed AuF₂ taking F from the terrace, and leaving as AuF₃, on Au(111) with 4 F on the cell's terrace", "sort": "a metal adatom's uptake of a ligand, and its desorption", "process": "chemical etching, by neutral molecules or atoms in a vacuum, with no ions, light or solvent", "equation": "*AuF₂ + *F → AuF₃(g)", "notation": "A star marks an atom or group that is bound to the metal, and (g) one molecule in the gas. The adatom is written with every ligand that touches it, whether or not that also touches the terrace.", "surface": "Au(111), with one Au adatom as *AuF₂, and 4 further F on the terrace in each cell (3.4 per nm²). A learned potential relaxed 240 arrangements, and DFT 3 of the lowest that have just those ligands on the adatom, a further F near it and a whole terrace. The lowest that kept those ligands and the terrace in DFT is used, and another form may be lower.", "series": [{"series": "A metal's adatom takes a ligand from the terrace and desorbs (the element that it takes: F; the atoms of that element that it already has: 2; its other ligands, which are O atoms: 0; the atoms of that element on the cell's terrace: 4)", "what_changes": "the metal and its face", "here": "Au on Au(111)"}, {"series": "A metal's adatom takes a ligand from the terrace and desorbs (the metal and its face: Au on Au(111); the atoms of that element that it already has: 2; its other ligands, which are O atoms: 0; the atoms of that element on the cell's terrace: 4)", "what_changes": "the element that it takes", "here": "F"}, {"series": "A metal's adatom takes a ligand from the terrace and desorbs (the metal and its face: Au on Au(111); the element that it takes: F; its other ligands, which are O atoms: 0; the atoms of that element on the cell's terrace: 4)", "what_changes": "the atoms of that element that it already has", "here": 2}, {"series": "A metal's adatom takes a ligand from the terrace and desorbs (the metal and its face: Au on Au(111); the element that it takes: F; the atoms of that element that it already has: 2; its other ligands, which are O atoms: 0)", "what_changes": "the atoms of that element on the cell's terrace", "here": 4}], "method": {"slab": "The slab was cut from the bulk crystal, with 4 atomic layers. The lowest 2 are held at the bulk's places. For this record DFT relaxed all but the 32 held atoms of the slab's 71 (Au₆₅F₆), in a periodic cell of 11.60 by 11.60 Å at 120° (1.16 nm²) that is 25 Å high.", "dft": "Plane-wave PAW DFT, with a cutoff of 570 eV (around which the plane waves fade out), a 4×4 mesh of k-points shifted from Γ by 0.5 and 0.5 of a step, Gaussian smearing of 0.2 eV and a dipole correction. Each gas is one molecule in a box, at the same cutoff. Structures were converged on r²SCAN+rVV10's own forces, to 0.03 eV/Å unless a doubt says otherwise, by our optimiser, in which a learned potential only chooses the next point. Each energy is then a single point with a search for lower electronic states, magnetic ones included. The values in rev-vdW-DF2 and RPBE are such single points on r²SCAN+rVV10's structures, and not those methods' own minima or saddles. RPBE has no dispersion term, so can put a state that dispersion binds, as it does a large adsorbed molecule, far too high.", "search": "Paths were searched with the potential PET-MAD (PET-MAD-S 1.6, learned from r²SCAN without spin), with D3(BJ) added. From 2 choices of reacting atoms it relaxed 380 poses with the bonds half made, tried to climb from 6 of them to saddles, and drove the bonds from 40 other starts, and found 45 paths, repeats included. The choices were of these sorts: with F pulled along the terrace; with F pulled off the terrace. 3 of the lowest paths were then tried in DFT. The record gives the lowest, preferring those without side reactions. Each saddle has a negative curvature in DFT, and was followed down on both sides. A lower path, or another reaction altogether, may exist. Beside those counts, a second search from 44 new starts, with another learned potential, offered DFT one further path. A further search with the first potential set a terrace's F down all around the group, and pulled it in from 5 places where it came to rest. That gave no path, or none that looked clearly better, for DFT to follow. The path leaves out a move of over 1 Å on the terrace. So a learned potential tried 274 hops, turns and uptakes, in search of a whole route, with any minima that the terrace's symmetry or an exchange of like atoms relates taken as one. DFT sized 1 route, by a few steps of relaxation at new minima, and across the proposed modes of new saddles.", "zero_point_terms": "They are harmonic, from the vibrations of 8 atoms at and around the reacting bonds, with all the others held.", "warnings": "The optimiser's points go through the program's interface for dynamics, which can warn of a trajectory's energy whenever the search jumps to an unrelated structure. A real change of electronic state at a given structure shows against its single point, and is then listed as a doubt."}, "known_errors": ["This sort of step hasn't been checked against measurements. In a related check of 14 measured bonds of H, O, Cl and I atoms to metals, r²SCAN+rVV10 overbound by a mean 12% (28% in the four with a halogen), where RPBE erred by 5%.", "In 25 such steps whose site and path were searched again, from other seeds and harder, the barrier moved by a mean 0.09 eV (16%). It fell by 0.1 to 0.2 eV in four, and rose by 0.1 to 0.5 eV in six. ", "Energies are electronic ones, extrapolated to no smearing, with no zero-point, thermal or entropy terms and no spin–orbit coupling. They hold for this slab and coverage, and the slab's size wasn't varied for this case.", "The adatom stands for one that a step edge, an ion or earlier etching has supplied, and the cost of making it isn't included. Real metals often etch through a thicker reacted layer, or as dimers and trimers, which weren't calculated."], "doubts": ["The slab lacks the real face's herringbone reconstruction."], "reacting_bonds": {"mechanism_searched": "The adatom binds one more F, which may also stay bound to the terrace. The path ends at the adsorbed AuF₃, if that has a minimum, and the desorption is then given only as an energy.", "bonds_to_form": ["Au65–F68"], "bonds_free_to_break_or_stay": ["Au50–F68"]}, "outcome": "One saddle was found on the path. The step's largest rise is from the surface before the step to the products apart. The barrier counts from before a move of 2.6 Å to the path's start, whose own saddle wasn't located. At the path's end the new ligand is clear of the terrace.", "values": [{"quantity": "barrier", "definition": "The energy of the saddle less that of the surface before the step.", "eV": {"r²SCAN+rVV10": 0.84, "rev-vdW-DF2": 0.77, "RPBE": 0.71}, "agreement": "The slab's 2 methods with dispersion span 0.07 eV, or 8% of r²SCAN+rVV10's value.", "zero_point_term_to_add_eV": {"r²SCAN+rVV10": 0.01}}, {"quantity": "reverse barrier", "definition": "The energy of the saddle less that of the path's end.", "eV": {"r²SCAN+rVV10": 0.2, "rev-vdW-DF2": 0.21, "RPBE": 0.33}, "agreement": "The slab's 2 methods with dispersion span 0.01 eV, or 5% of r²SCAN+rVV10's value.", "zero_point_term_to_add_eV": {"r²SCAN+rVV10": -0.01}}, {"quantity": "largest rise", "definition": "Each method's own largest rise from one state to a later one, between the reactants and the products, among the states that it calculated. In r²SCAN+rVV10 it's from the surface before the step to the products apart.", "eV": {"r²SCAN+rVV10": 3.47, "rev-vdW-DF2": 2.9, "RPBE": 1.69}, "agreement": "The slab's 2 methods with dispersion span 0.57 eV, or 16% of r²SCAN+rVV10's value.", "zero_point_term_to_add_eV": {"r²SCAN+rVV10": 0.0}}, {"quantity": "reaction energy", "definition": "The energy of the products apart less that of the surface before the step. It's negative where the step releases energy. The surface after is the lowest of 3 relaxed forms.", "eV": {"r²SCAN+rVV10": 3.47, "rev-vdW-DF2": 2.9, "RPBE": 1.69}, "agreement": "The slab's 2 methods with dispersion agree on the sign, and span 0.57 eV, or 16% of r²SCAN+rVV10's value. RPBE, without dispersion, has the same sign as r²SCAN+rVV10.", "zero_point_term_to_add_eV": {"r²SCAN+rVV10": 0.0}}, {"quantity": "reaction energy before anything leaves", "definition": "The energy of the path's end less that of the surface before the step. The path's end may not be the adsorbed product's lowest form.", "eV": {"r²SCAN+rVV10": 0.64, "rev-vdW-DF2": 0.55, "RPBE": 0.39}, "agreement": "The slab's 2 methods with dispersion agree on the sign, and span 0.09 eV, or 14% of r²SCAN+rVV10's value. RPBE, without dispersion, has the same sign as r²SCAN+rVV10.", "zero_point_term_to_add_eV": {"r²SCAN+rVV10": 0.02}}, {"quantity": "desorption energy of what leaves", "definition": "The energy of the products apart less that of the path's end. It includes the surface's relaxation afterwards, and no barrier to it was searched for. The path's end may not be the adsorbed product's lowest form.", "eV": {"r²SCAN+rVV10": 2.82, "rev-vdW-DF2": 2.35, "RPBE": 1.3}, "agreement": "The slab's 2 methods with dispersion agree on the sign, and span 0.47 eV, or 17% of r²SCAN+rVV10's value. RPBE, without dispersion, has the same sign as r²SCAN+rVV10.", "zero_point_term_to_add_eV": {"r²SCAN+rVV10": -0.02}}], "rate_constants": {"about": "log₁₀ of rates in s⁻¹ over one saddle at one site, by harmonic transition-state theory. Each takes its method's energies, and r²SCAN+rVV10's quantum vibrations of the atoms that the zero-point terms cover, with those under 50 cm⁻¹ raised to that. The spread is that of the methods with dispersion. It isn't the whole error, since tunnelling, other paths, anharmonic motion and the other atoms' entropy are left out. None is given where a barrier is too low for the theory, or from a molecule that the method binds by under 3kT. They haven't been checked against measurements, and aren't rates of growth or etching.", "tables": [{"of": "From the surface before the step over the saddle. The products lie above this saddle, so the whole step can be far slower.", "rates": [{"celsius": 25, "log10_per_second": {"r²SCAN+rVV10": -2.3, "rev-vdW-DF2": -1.1, "RPBE": -0.1}, "spread_in_decades": 1.2}, {"celsius": 250, "log10_per_second": {"r²SCAN+rVV10": 3.8, "rev-vdW-DF2": 4.5, "RPBE": 5.1}, "spread_in_decades": 0.7}, {"celsius": 600, "log10_per_second": {"r²SCAN+rVV10": 7.1, "rev-vdW-DF2": 7.5, "RPBE": 7.8}, "spread_in_decades": 0.4}]}, {"of": "Backwards from the path's end over the saddle.", "rates": [{"celsius": 25, "log10_per_second": {"r²SCAN+rVV10": 9.0, "rev-vdW-DF2": 8.7, "RPBE": 6.8}, "spread_in_decades": 0.3}, {"celsius": 250, "log10_per_second": {"r²SCAN+rVV10": 10.4, "rev-vdW-DF2": 10.3, "RPBE": 9.2}, "spread_in_decades": 0.1}, {"celsius": 600, "log10_per_second": {"r²SCAN+rVV10": 11.2, "rev-vdW-DF2": 11.1, "RPBE": 10.4}, "spread_in_decades": 0.1}]}]}, "notes": ["In the surface after the step the other adsorbed F atoms are in the lowest arrangement that was relaxed for this record, so the energies to the gas include their rearranging.", "A separate search found no form of the adsorbed product that lies more than 0.05 eV below the path's end in r²SCAN+rVV10."], "states": {"about": "All of these are r²SCAN+rVV10's, unless a key names another method. An atom's number is its place in the cell, and a bonded neighbour is any atom within about 1.3 times the sum of the covalent radii, which at a saddle can be a mere contact. Energies count from the surface before the step, with any arriving gas far away. An imaginary wavenumber is from DFT's curvature along a direction that the optimiser's model gave, so its size is a lower limit. Where a molecule has no bound empty level, its LUMO is a state of its box. A d band's centre is taken from 10 eV below the Fermi level to 5 eV above. The dipole is the whole cell's, and is positive where its positive end is on top.", "in_order": [{"state": "the surface before the step", "is": "a minimum", "energy_eV": 0.0, "lengths_Å": {"Au65–F68": 4.4, "Au50–F68": 2.27}, "bonded_neighbours_Å": {"Au50": "F68 2.27, 9 Au at 2.77 to 3.11", "Au65": "F66 1.96, F67 1.97, Au60 2.78, Au55 2.78", "F68": "Au54 2.26, Au50 2.27"}, "bader_charges_e": {"Au50": 0.19, "Au65": 0.7, "F68": -0.62}, "work_function_eV": 6.51, "d_band_centres_from_the_fermi_level_eV": {"Au50": -3.6, "Au65": -3.15}, "dipole_e_Å": -0.81}, {"state": "the path's start", "is": "a minimum", "energy_eV": 0.03, "lengths_Å": {"Au65–F68": 3.37, "Au50–F68": 2.29}, "other_bonds_since_the_reactants": "Au51–F68 formed, and Au54–F68 parted"}, {"state": "the saddle", "is": "a saddle", "energy_eV": 0.84, "lengths_Å": {"Au65–F68": 2.07, "Au50–F68": 3.79}, "angles_deg": {"Au50–F68–Au65": 108}, "imaginary_wavenumber_per_cm": 84, "bonded_neighbours_Å": {"Au50": "9 Au at 2.79 to 2.94", "Au65": "F66 1.96, F67 1.97, F68 2.07, Au60 2.66, Au55 2.76", "F68": "Au65 2.07"}, "bader_charges_e": {"Au50": 0.05, "Au65": 0.98, "F68": -0.6}, "work_function_eV": 6.91, "dipole_e_Å": -1.06, "other_bonds_since_the_reactants": "Au54–F68 parted"}, {"state": "the path's end", "is": "a minimum", "energy_eV": 0.64, "lengths_Å": {"Au65–F68": 1.97, "Au50–F68": 5.83}, "bonded_neighbours_Å": {"Au50": "9 Au at 2.78 to 2.95", "Au65": "F66 1.95, F67 1.96, F68 1.97, Au60 2.67, Au55 2.80", "F68": "Au65 1.97"}, "bader_charges_e": {"Au50": 0.02, "Au65": 1.08, "F68": -0.54}, "work_function_eV": 7.26, "dipole_e_Å": -1.29, "other_bonds_since_the_reactants": "Au54–F68 parted"}, {"state": "the surface after the step", "is": "a minimum", "bonded_neighbours_Å": {"Au50": "9 Au at 2.79 to 2.97"}, "bader_charges_e": {"Au50": 0.01}, "work_function_eV": 5.97, "dipole_e_Å": -0.45}, {"state": "the leaving gas", "is": "a molecule of AuF₃", "lengths_Å": {"Au65–F68": 1.87}, "bonded_neighbours_Å": {"Au65": "F68 1.87, F66 1.90, F67 1.90", "F68": "Au65 1.87"}, "bader_charges_e": {"Au65": 1.47, "F68": -0.4}, "homo_lumo_gap_eV": {"r²SCAN+rVV10": 1.34}}]}, "structures": {"about": "Positions in Å of the reacting groups and the atoms that hold them, with the vacuum along +z. The minima and saddles are r²SCAN+rVV10's. The slab is periodic in its plane, so two bonded atoms may be printed a cell apart.", "the path's start": "Au50 4.41 -0.99 13.05; Au51 2.83 1.74 13.11; Au55 5.86 1.65 13.01; Au56 4.30 4.14 13.04; Au60 7.34 4.17 13.04; Au65 6.52 2.96 15.39; F66 8.21 1.97 15.50; F67 4.82 3.96 15.34; F68 4.19 0.66 14.62", "the saddle": "Au50 4.36 -0.82 13.11; Au51 2.94 1.63 13.12; Au55 5.76 1.59 13.01; Au56 4.27 4.13 13.01; Au60 7.38 4.21 13.12; Au65 6.48 2.97 15.29; F66 8.15 1.96 15.39; F67 4.83 4.06 15.27; F68 5.40 1.37 16.03", "the path's end": "Au50 4.36 -0.77 13.09; Au51 2.93 1.65 13.12; Au55 5.78 1.66 13.11; Au56 4.23 4.15 13.06; Au60 7.27 4.11 13.05; Au65 6.58 3.05 15.40; F66 8.27 2.08 15.47; F67 4.88 4.02 15.35; F68 6.33 2.73 17.32"}, "run_times": ["search for an adatom's site with the learned potential PET-MAD and D3(BJ), 2 runs (71 atoms): 632 to 1,093 s each on 16 vCPUs (AMD EPYC).", "r²SCAN+rVV10 relaxation, with the learned potential PET-MAD choosing the steps, 10 runs (67 to 71 atoms): 192 to 1,811 s each on 16 vCPUs (AMD EPYC, Intel Xeon, Intel Xeon Platinum 8488C).", "r²SCAN+rVV10 single point, with a search for lower electronic states, 11 runs (67 to 71 atoms): 732 to 3,255 s each on 16 vCPUs (AMD EPYC, AMD EPYC 9755, Intel Xeon).", "r²SCAN+rVV10 relaxations of a molecule in the DFT code, from several shapes and spins (4 atoms): 3,473 s on 8 vCPUs (Intel Xeon).", "starts for a second search with the learned potential PET-MAD and D3(BJ), 2 runs (71 atoms): 215 to 269 s each on 8 vCPUs (AMD EPYC).", "searches for saddles and their ends with a learned potential, and not DFT, 7 runs (71 atoms): 45 to 58 s each on one shared H100.", "single points on a second search's paths with the learned potential PET-MAD and D3(BJ), 2 runs (71 atoms): 55 to 67 s each on 4 vCPUs (AMD EPYC).", "search for the step's paths with the learned potential PET-MAD and D3(BJ), 2 runs (71 atoms): 1,080 to 1,452 s each on 16 vCPUs (AMD EPYC, Intel Xeon).", "a run of the DFT code that needed more memory, 2 runs (71 atoms): 871 to 977 s each on 16 vCPUs (AMD EPYC, Intel Xeon).", "r²SCAN+rVV10 single point, with a search for lower electronic states, 2 runs (71 atoms): 659 to 693 s each on 32 vCPUs (AMD EPYC, Intel Xeon).", "r²SCAN+rVV10 search for saddles and their ends in the DFT code, with the learned potential PET-MAD choosing the steps (71 atoms): 5,410 s on 16 vCPUs (Intel Xeon).", "relaxations with the learned potential PET-MAD and D3(BJ) (67 atoms): 599 s on 8 vCPUs (AMD EPYC).", "r²SCAN+rVV10 relaxation of a molecule in the DFT code, with the learned potential PET-MAD choosing the steps, 2 runs (4 atoms): 53 to 92 s each on 8 vCPUs (Intel Xeon).", "r²SCAN+rVV10 single point of a molecule in the DFT code, with a search for lower electronic states, 2 runs (4 atoms): 80 to 92 s each on 8 vCPUs (Intel Xeon).", "rev-vdW-DF2 single point of a molecule in the DFT code, with a search for lower electronic states (4 atoms): 37 s on 8 vCPUs (Intel Xeon).", "RPBE single point of a molecule in the DFT code, with a search for lower electronic states (4 atoms): 21 s on 8 vCPUs (Intel Xeon).", "rev-vdW-DF2 single point, with a search for lower electronic states, 2 runs (71 atoms): 526 to 1,360 s each on 16 vCPUs (AMD EPYC, Intel Xeon).", "RPBE single point, with a search for lower electronic states, 2 runs (71 atoms): 615 to 673 s each on 16 vCPUs (AMD EPYC, Intel Xeon 6975P-C).", "rev-vdW-DF2 single points on 3 structures in the DFT code, with a search for lower electronic states (71 atoms): 5,469 s on 16 vCPUs (Intel Xeon).", "RPBE single points on 3 structures in the DFT code, with a search for lower electronic states (71 atoms): 1,820 s on 16 vCPUs (Intel Xeon).", "r²SCAN+rVV10 force constants by finite differences in the DFT code, 4 runs (67 to 71 atoms): 1,103 to 4,972 s each on 16 vCPUs (AMD EPYC, Intel Xeon).", "r²SCAN+rVV10 force constants by finite differences in the DFT code (4 atoms): 141 s on 8 vCPUs (Intel Xeon).", "search for paths from an adatom's other sides with the learned potential PET-MAD and D3(BJ) (71 atoms): 1,649 s on 16 vCPUs (AMD EPYC).", "relaxations with a learned potential, and not DFT (71 atoms): 1 s on one shared H100.", "r²SCAN+rVV10 rough relaxation of a proposed saddle across its mode in the DFT code, with the learned potential PET-MAD choosing the steps (71 atoms): 354 s on 16 vCPUs (AMD EPYC 9755)."]}